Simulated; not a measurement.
{"formula": "TiFe2Pt8", "space_group": "C2/m", "property": "magnetic moments under pressure", "method": {"name": "r²SCAN, from cells of slightly less and more volume with the shape and atoms relaxed, at 0 K", "program": "dft", "known_error": "In our tests of r²SCAN on three strongly magnetic metals, the net moment's fall with pressure was within 12% of the measured one in two of them, but three times too small in YFe₂, and in 29 crystals whose d ln m/d ln V was 1 or more, another meta-GGA found no magnetic order in half, and typically differed by a factor of two in the rest."}, "notes": ["The values leave out spin–orbit coupling.", "The remaining notes are on the crystal's structure and ground state.", "r²SCAN puts the magnetic metals Cr, Fe and Co too low in energy beside many of their compounds, so one that has been made can seem unstable, most of all where that element is among its competing phases.", "r²SCAN can give a metal moments that are too large, or that the real one lacks, and can choose the wrong order."], "values": {"log_moment_slope_with_log_volume": 0.56, "hydrostatic_bulk_modulus_GPa": 235}, "structure": {"cell": {"a": 13.936, "b": 3.928, "c": 6.225, "beta": 107}, "sites": [["Ti", "2a", 0, 0, 0], ["Fe", "4i", 0.2771, 0, 0.3547], ["Pt", "4i", 0.1015, 0, 0.4524], ["Pt", "4i", 0.1814, 0, 0.9183], ["Pt", "4i", 0.3611, 0, 0.8121], ["Pt", "4i", 0.4553, 0, 0.2732]], "relaxed_in": "r²SCAN", "starting_structure": "a calculated one from the Alexandria database"}, "ground_state": {"method": "r²SCAN", "program": "dft", "energy_above_hull_meV_per_atom": 66, "magnetic_order": "ferromagnetic"}, "notes_on_the_results": {"notes": ["With 2% less and more volume (steps of 0.02 in ln V), and the shape and atoms relaxed, in the same magnetic order, the pressure changes by +4.96 and −4.46 GPa, which is a bulk modulus of 235 GPa. Each 1% of volume changes a by 0.33%, b by 0.33% and c by 0.36%, and the angles too.", "The integral of the spin density's size, which is 0.85 μB per atom, changes by −1.13% when squeezed and by +1.10% when stretched, so d ln m/d ln V is 0.56. The net moment changes by −0.076 and +0.070 μB per formula unit."]}, "run_times": {"this_property": ["r²SCAN relaxation in a fixed cell, 9 runs (11 atoms, 600 k-points, spin-polarised): from 44 s (2 steps) to 4.7 min (4 steps) on 16 vCPUs (Intel Xeon), summing to 16 min."]}}